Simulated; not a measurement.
{"material": "amorphous SiO₂/largely crystalline HfO₂ with an oxide layer of 75% Nb and 25% Te", "family": "dipole layers between amorphous silica and largely crystalline hafnia", "design": {"dopant": "Te", "codopant": "Nb", "share": 75}, "added_cations_1e14_per_cm2": {"Nb": 5.44, "Te": 1.81}, "method": "Learned potentials made this structure. NEP89 quenched the two films, and PET-MAD relaxed them, and then, with every mass set to 25 u, melted the middle of the stack at 5000 K, held it at 3200 K for 4.5 ps, cooled it to 1400 K in 9 ps and then to 100 K, and relaxed it. r²SCAN at 500 eV (PAW, Γ point, dipole correction) then relaxed it for up to 12 steps, towards 0.12 eV/Å. Atoms tagged 0 stayed where the potentials put them, and those tagged 2 moved as one body. The undoped stacks' and crystalline oxides' values were calculated beforehand in the DFT code, with the same PAW files. A threshold shift is the vacuum step of a blank, which is the same stack with a layer of HfO₂, less this stack's.", "check_against_measurements": "This method missed its check: for six elements, differences between mean shifts were 0.32 V off, where 0.25 was allowed and predicting no change gives 0.44. That supports a large change's direction, and not its size. The other quantities are unchecked. No measured shift was compared for Nb. No measured shift was compared for Te.", "limits": "There is no silicon channel, gate metal or fixed charge, and the layer was put at the interface by hand. The potentials have no explicit long-range electrostatics. PET-MAD's energies favour large dipoles more than r²SCAN's do, so it probably exaggerates differences between layers. The slab's free faces can set its gap. The melt's height is fixed by an assumed volume for each oxide, which the added thickness mostly repeats.", "note": "This is one small glass. Its step scatters from glass to glass by 0.6 to 1.2 V, depending on the layer, so only the mean of many is a prediction. A state's shares are as the DFT code divides it among the atoms, and another division would give other shares.", "zero_of_the_shifts": "The blank only adds HfO₂ to HfO₂, which should shift nothing, yet its vacuum step lies 0.26 ± 0.05 V from that of the stack with no layer, for an unknown cause. So the zero of these shifts is unsure by about that much, and those from the blank were mostly more negative than the measured ones.", "threshold_shift_of_all_cells_V": {"mean": -0.487, "standard_error": 0.064, "cells": 126, "mean_from_the_stack_with_no_layer": -0.21}, "r2SCAN": {"vacuum_step_hafnia_less_silica_eV": -1.402, "slab_gap_eV": 3.078, "highest_filled_state_shares": {"O": 0.73, "Si": 0.02, "Hf": 0.0, "Nb": 0.02, "Te": 0.23}, "lowest_empty_state_shares": {"O": 0.33, "Si": 0.01, "Hf": 0.01, "Nb": 0.64, "Te": 0.01}, "threshold_shift_V": -0.099, "largest_force_left_eV_per_angstrom": 0.535, "dopants": {"Nb": {"effective_coordination_number": 4.93, "oxygen_bond_angstrom": 1.928, "share_of_its_oxygens_on_Si": 0.25, "share_of_its_oxygens_on_Hf": 0.38}, "Te": {"effective_coordination_number": 3.82, "oxygen_bond_angstrom": 1.969, "share_of_its_oxygens_on_Si": 0.14, "share_of_its_oxygens_on_Hf": 0.29}}, "Si_O_Si_bridges": 44, "oxygens_on_one_Si": 8, "O_O_bonds": 0}, "structure_from_the_learned_potentials": {"cell_angstrom": [10.5, 10.5, 30.0], "elements": "O Si O O O O Si O O O Si O O O Si O O Si O Si O Si O O O Si O Si Si O Si Si O O O O Si O O O O O Si O O O O O Si Si Si Si O O O O O O O O Si O O Si Si Si O O Si O Si O O Hf O Hf Hf Hf Hf O Hf O Hf Hf O O Hf O Hf O Hf O Hf O O Hf O O O Hf O Hf O O O O O O O O O O Hf O O O O O O O O O O O Hf Hf Hf O Hf O O Hf O O O O Hf O Hf O Hf O O O O O Nb O Nb Nb O O O Nb O O O Te O O O O Nb O O O O O Te O Nb", "tags": "010100001001101001000101011101000010001111011110110101011011111010010011112211221221121212112222111112212221122121222111122212211112121112222121111111111111111111111111111", "positions_angstrom": [[2.121, 7.28, 5.292], [6.639, 8.294, 9.996], [10.264, 1.556, 8.027], [0.272, 8.437, 16.022], [2.691, 8.242, 7.782], [8.355, 8.876, 6.847], [4.831, 10.38, 6.176], [0.05, 10.174, 6.067], [8.298, 5.217, 17.32], [6.27, 8.581, 8.415], [0.687, 0.964, 6.804], [1.715, 0.027, 11.926], [1.286, 2.325, 9.972], [10.127, 7.461, 5.664], [0.293, 6.969, 12.901], [0.096, 8.623, 8.079], [5.405, 4.219, 6.442], [4.839, 6.059, 10.149], [1.073, 3.748, 7.632], [0.381, 2.865, 8.787], [3.674, 9.359, 5.598], [8.867, 3.188, 10.771], [3.021, 3.514, 5.769], [9.525, 0.039, 11.884], [0.8, 4.905, 5.309], [5.704, 4.964, 12.991], [2.37, 1.528, 15.81], [4.456, 5.239, 15.743], [0.868, 6.426, 5.876], [7.082, 5.901, 12.933], [1.425, 3.586, 6.057], [3.498, 0.993, 8.399], [4.831, 1.484, 5.702], [4.603, 10.494, 7.769], [7.21, 9.676, 10.682], [6.742, 6.724, 6.685], [9.913, 8.779, 6.617], [4.023, 2.496, 8.001], [3.397, 0.848, 10.02], [1.202, 4.699, 10.818], [7.189, 0.764, 12.822], [7.954, 4.461, 11.09], [6.857, 8.356, 6.929], [1.139, 7.293, 9.946], [1.778, 6.603, 12.346], [9.579, 3.604, 9.38], [7.668, 7.08, 10.444], [1.055, 6.288, 7.495], [1.881, 6.148, 10.809], [8.065, 5.997, 11.618], [1.317, 7.613, 8.385], [0.349, 10.132, 12.73], [0.813, 2.128, 5.654], [2.492, 9.77, 19.149], [2.126, 0.716, 7.546], [9.544, 4.183, 15.53], [2.343, 2.556, 12.138], [6.137, 9.443, 5.933], [8.047, 1.791, 10.63], [0.231, 8.554, 12.93], [2.898, 1.09, 11.563], [10.084, 2.985, 11.882], [3.252, 5.993, 10.037], [5.452, 5.758, 7.056], [8.004, 0.384, 11.458], [3.242, 7.932, 6.264], [4.287, 6.706, 6.449], [5.234, 7.618, 10.492], [4.372, 2.923, 6.458], [5.309, 5.519, 8.662], [1.104, 3.196, 11.342], [9.584, 6.369, 12.003], [4.288, 1.969, 20.619], [0.894, 5.796, 19.279], [2.545, 3.392, 22.686], [4.296, 4.806, 23.172], [6.027, 3.111, 20.532], [9.54, 3.042, 20.648], [4.295, 10.053, 23.186], [6.05, 5.918, 22.892], [6.038, 8.317, 20.605], [9.544, 3.388, 22.69], [0.795, 4.804, 23.172], [2.547, 8.381, 20.591], [0.511, 5.81, 17.213], [2.545, 0.666, 22.89], [9.525, 8.312, 20.682], [4.294, 8.68, 24.658], [0.806, 0.534, 19.377], [7.791, 3.431, 24.645], [4.286, 0.411, 19.195], [8.493, 7.537, 16.272], [9.546, 2.138, 24.274], [2.545, 8.64, 22.702], [4.292, 3.434, 24.643], [0.796, 10.052, 23.186], [9.423, 7.237, 18.804], [7.829, 7.199, 20.834], [5.854, 4.417, 16.086], [4.271, 5.874, 19.099], [2.405, 1.75, 18.834], [7.797, 4.804, 23.176], [0.795, 6.238, 24.703], [6.162, 1.68, 18.855], [4.296, 0.995, 24.703], [6.042, 3.394, 22.688], [6.043, 8.641, 22.703], [0.87, 4.543, 20.992], [7.769, 4.522, 20.977], [0.796, 0.994, 24.704], [0.798, 3.432, 24.643], [7.828, 9.767, 21.037], [2.546, 7.385, 24.282], [4.316, 4.525, 20.885], [7.801, 6.238, 24.706], [9.545, 0.661, 22.895], [6.048, 0.666, 22.892], [2.525, 6.982, 19.027], [7.751, 1.969, 20.808], [4.291, 7.238, 20.715], [0.739, 7.218, 20.761], [9.547, 5.916, 22.888], [9.544, 8.638, 22.701], [4.295, 6.239, 24.702], [7.748, 5.771, 19.278], [7.794, 10.052, 23.188], [6.046, 2.142, 24.273], [8.033, 10.064, 17.306], [2.575, 3.153, 20.517], [0.832, 2.0, 20.828], [4.262, 9.762, 21.013], [2.546, 2.142, 24.272], [6.096, 6.902, 19.032], [2.544, 5.918, 22.887], [0.37, 0.03, 17.262], [6.175, 4.314, 18.874], [7.776, 0.46, 19.328], [7.796, 0.993, 24.708], [9.547, 7.384, 24.282], [0.796, 8.679, 24.658], [6.047, 7.387, 24.283], [2.517, 4.45, 18.908], [7.791, 8.678, 24.659], [6.038, 9.72, 19.195], [5.78, 1.854, 15.516], [4.307, 10.363, 17.181], [9.386, 8.871, 17.355], [3.356, 8.411, 15.358], [2.501, 2.892, 16.958], [9.723, 6.091, 15.964], [0.658, 3.015, 17.31], [4.317, 6.178, 17.036], [9.519, 1.726, 19.03], [6.047, 2.854, 17.052], [9.619, 4.412, 19.142], [0.785, 9.778, 21.068], [9.605, 9.69, 19.211], [4.962, 9.031, 16.0], [7.935, 2.362, 17.047], [5.811, 3.339, 13.252], [4.241, 0.976, 12.462], [4.761, 5.64, 14.169], [9.345, 3.531, 17.284], [0.12, 6.298, 14.332], [3.138, 4.251, 15.771], [0.408, 0.235, 14.254], [5.168, 5.134, 11.443], [5.324, 10.15, 14.464], [1.501, 10.003, 15.753], [4.289, 2.728, 17.688], [5.642, 1.377, 13.658]]}, "structure_after_r2SCAN": {"cell_angstrom": [10.5, 10.5, 30.0], "elements": "O Si O O O O Si O O O Si O O O Si O O Si O Si O Si O O O Si O Si Si O Si Si O O O O Si O O O O O Si O O O O O Si Si Si Si O O O O O O O O Si O O Si Si Si O O Si O Si O O Hf O Hf Hf Hf Hf O Hf O Hf Hf O O Hf O Hf O Hf O Hf O O Hf O O O Hf O Hf O O O O O O O O O O Hf O O O O O O O O O O O Hf Hf Hf O Hf O O Hf O O O O Hf O Hf O Hf O O O O O Nb O Nb Nb O O O Nb O O O Te O O O O Nb O O O O O Te O Nb", "tags": "010100001001101001000101011101000010001111011110110101011011111010010011112211221221121212112222111112212221122121222111122212211112121112222121111111111111111111111111111", "positions_angstrom": [[2.121, 7.28, 5.292], [6.666, 8.318, 9.979], [10.264, 1.556, 8.027], [0.697, 8.189, 16.077], [2.691, 8.242, 7.782], [8.355, 8.876, 6.847], [4.831, 10.38, 6.176], [0.05, 10.174, 6.067], [8.819, 5.386, 17.206], [6.27, 8.581, 8.415], [0.687, 0.964, 6.804], [1.757, 0.015, 11.948], [1.354, 2.47, 9.965], [10.127, 7.461, 5.664], [0.302, 7.171, 12.856], [0.096, 8.623, 8.079], [5.405, 4.219, 6.442], [4.869, 6.082, 10.146], [1.073, 3.748, 7.632], [0.381, 2.865, 8.787], [3.674, 9.359, 5.598], [8.897, 3.228, 10.759], [3.021, 3.514, 5.769], [9.584, 0.125, 11.75], [0.8, 4.905, 5.309], [5.843, 4.98, 12.92], [2.928, 1.176, 15.777], [4.869, 5.135, 15.711], [0.868, 6.426, 5.876], [7.173, 5.971, 12.861], [1.425, 3.586, 6.057], [3.498, 0.993, 8.399], [4.831, 1.484, 5.702], [4.603, 10.494, 7.769], [7.247, 9.715, 10.622], [6.742, 6.724, 6.685], [9.913, 8.779, 6.617], [4.023, 2.496, 8.001], [3.39, 0.852, 10.021], [1.304, 4.789, 11.116], [7.243, 0.712, 12.778], [8.037, 4.536, 11.064], [6.857, 8.356, 6.929], [1.119, 7.258, 9.922], [1.824, 6.957, 12.313], [9.604, 3.637, 9.367], [7.714, 7.112, 10.355], [1.055, 6.288, 7.495], [1.932, 6.239, 10.872], [8.153, 6.079, 11.551], [1.317, 7.613, 8.385], [0.33, 10.304, 12.759], [0.813, 2.128, 5.654], [3.136, 9.799, 19.115], [2.126, 0.716, 7.546], [10.055, 4.357, 15.427], [2.352, 2.521, 12.173], [6.137, 9.443, 5.933], [8.025, 1.861, 10.609], [0.109, 8.732, 13.079], [2.943, 1.077, 11.59], [10.106, 2.992, 11.856], [3.281, 6.054, 10.069], [5.452, 5.758, 7.056], [8.049, 0.422, 11.379], [3.242, 7.932, 6.264], [4.287, 6.706, 6.449], [5.284, 7.631, 10.513], [4.372, 2.923, 6.458], [5.309, 5.519, 8.662], [1.149, 3.233, 11.392], [9.651, 6.544, 11.899], [4.883, 2.006, 20.598], [1.525, 5.755, 19.164], [3.146, 3.39, 22.623], [4.896, 4.804, 23.109], [6.64, 3.18, 20.474], [10.152, 3.088, 20.566], [4.896, 10.051, 23.122], [6.65, 5.916, 22.828], [6.623, 8.329, 20.553], [10.145, 3.386, 22.627], [1.396, 4.801, 23.109], [3.124, 8.369, 20.517], [0.988, 5.705, 17.177], [3.146, 0.664, 22.826], [10.093, 8.346, 20.593], [4.895, 8.677, 24.594], [1.401, 0.529, 19.333], [8.392, 3.428, 24.582], [4.906, 0.451, 19.248], [8.806, 7.752, 16.229], [10.147, 2.135, 24.211], [3.145, 8.638, 22.639], [4.892, 3.432, 24.58], [1.397, 10.05, 23.122], [9.848, 7.383, 18.64], [8.41, 7.21, 20.764], [6.311, 4.362, 15.951], [4.87, 5.876, 19.043], [2.998, 1.757, 18.761], [8.398, 4.802, 23.112], [1.396, 6.236, 24.64], [6.759, 1.77, 18.84], [4.897, 0.993, 24.639], [6.643, 3.392, 22.625], [6.644, 8.639, 22.639], [1.453, 4.532, 20.917], [8.348, 4.551, 20.898], [1.397, 0.992, 24.641], [1.399, 3.43, 24.58], [8.447, 9.788, 20.984], [3.146, 7.383, 24.218], [4.91, 4.55, 20.84], [8.402, 6.236, 24.642], [10.146, 0.659, 22.831], [6.648, 0.664, 22.828], [3.125, 6.99, 18.964], [8.359, 2.022, 20.779], [4.877, 7.25, 20.661], [1.277, 7.22, 20.598], [10.147, 5.914, 22.824], [10.144, 8.635, 22.637], [4.896, 6.237, 24.638], [8.302, 5.826, 19.177], [8.395, 10.049, 23.124], [6.646, 2.14, 24.209], [8.555, 10.289, 17.285], [3.167, 3.169, 20.476], [1.461, 1.991, 20.77], [4.864, 9.759, 20.989], [3.147, 2.14, 24.208], [6.649, 6.973, 18.942], [3.145, 5.916, 22.824], [0.98, -0.104, 17.082], [6.719, 4.398, 18.813], [8.376, 0.546, 19.314], [8.396, 0.99, 24.644], [10.148, 7.382, 24.218], [1.396, 8.677, 24.594], [6.648, 7.385, 24.22], [3.108, 4.441, 18.868], [8.392, 8.676, 24.596], [6.644, 9.782, 19.203], [6.407, 1.797, 15.417], [5.12, 10.658, 17.227], [9.831, 8.997, 17.296], [3.479, 8.776, 16.158], [3.063, 2.65, 16.88], [10.161, 6.382, 16.014], [1.244, 2.946, 17.165], [4.757, 6.1, 16.978], [10.158, 1.732, 19.029], [6.627, 2.829, 16.968], [10.169, 4.484, 19.064], [1.378, 9.77, 20.994], [10.196, 9.758, 19.143], [5.282, 9.204, 16.105], [8.543, 2.567, 17.081], [5.948, 3.344, 13.184], [4.325, 1.029, 12.453], [4.968, 5.621, 14.15], [10.005, 3.715, 17.106], [0.174, 6.36, 14.212], [3.623, 4.045, 15.717], [0.396, 0.499, 14.22], [5.23, 5.13, 11.41], [5.223, 10.198, 14.484], [1.852, 9.924, 15.425], [4.867, 2.787, 17.606], [5.776, 1.409, 13.641]]}, "run_times": ["melt and quench of 2 cells with the learned potential PET-MAD, 64 runs (171 atoms): 3,088 to 7,959 s each on 4 vCPUs (AMD EPYC, Intel Xeon).", "r²SCAN relaxation, 128 runs (171 atoms): 127 to 1,144 s each on 16 vCPUs (AMD EPYC, Intel Xeon).", "HSE06 single point, 4 runs (171 atoms): 452 to 833 s each on 16 vCPUs (AMD EPYC, Intel Xeon)."]}